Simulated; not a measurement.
{"formula": "ScRh6Ir", "space_group": "P4/mmm", "property": "Mössbauer parameters", "of": {"nucleus": "193Ir"}, "method": {"name": "r²SCAN", "program": "dft", "known_error": "These runs use's own PAW data, which differ from the ground state's."}, "notes": ["Spin–orbit coupling is left out, which can move the gradients at and beside Ir. In our tests it moved some heavy elements' by next to nothing, and Bi's in Bi₂Se₃ by over half."], "values": {"sites": {"Ir": {"isomer_shift_mm_per_s": 0.74, "quadrupole_splitting_mm_per_s": 1.2, "Vzz_1e21_V_per_m2": 7.75, "asymmetry": 0, "Vzz_axis": "along c"}}}, "structure": {"cell": {"a": 5.432, "c": 3.884}, "sites": [["Sc", "1a", 0, 0, 0], ["Rh", "2f", 0, 0.5, 0], ["Rh", "4k", 0.2573, 0.2573, 0.5], ["Ir", "1c", 0.5, 0.5, 0]], "relaxed_in": "r²SCAN", "starting_structure": "a calculated one from the Alexandria database"}, "ground_state": {"method": "r²SCAN", "program": "dft", "energy_above_hull_meV_per_atom": 86, "magnetic_order": "none"}, "notes_on_the_results": {"notes": ["The parameters are for atoms at rest. Velocities are for the γ ray of 73 keV. The splitting has the sign of eQVzz, for the ground level's tabulated quadrupole moment Q of +751 mb (Stone, IAEA, INDC(NDS)-0833, 2021).", "By Löwdin's projections in the DFT code, Ir's d orbitals hold 7.81 electrons, and dxy + dx²−y² − (dxz + dyz)/2 − dz² is +0.06, with z along the axis of Vzz. These counts move charge from anions to cations, so they compare only between sites with like neighbours, and to about 0.03 electron. A positive imbalance makes Vzz more positive, but uneven p orbitals, which aren't counted, often outweigh it.", "The isomer shift is against Ir metal, from the density at the nucleus by a straight line that is fitted to the measured shifts of 7 sites. So few sites make the known error itself unsure, and five of them are complex ions, which we calculated in salts of our own choice.", "The remaining notes are on the crystal's structure and ground state.", "The crystal lies 86 meV per atom above another structure of this formula, one from OQMD in space group Fm-3m."]}, "run_times": {"this_property": ["r²SCAN single point with electric field gradients (8 atoms, 3,388 k-points): 1.8 min on 4 vCPUs (Intel Xeon).", "r²SCAN single point with electric field gradients on a coarser k-mesh as a check (8 atoms, 1,568 k-points): 63 s on 4 vCPUs (Intel Xeon).", "r²SCAN single point (8 atoms, 784 k-points): 38 s on 4 vCPUs (Intel Xeon).", "Together these used 14 vCPU-minutes."]}}